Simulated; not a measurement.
{"formula": "Hg3AsS4Cl", "space_group": "P6_3mc", "property": "the gap in a hybrid made for molecules, with unscreened exchange at long range", "method": {"name": "a long-range corrected hybrid, starting from the crystal as relaxed in r²SCAN", "program": "dft", "settings": {"hybrid": "CAM-B3LYP"}, "run_in": "CAM-B3LYP", "as_run": ["The DFT code calculated the crystal as relaxed in r²SCAN, with no atom moved, in CAM-B3LYP, which has 19% exact exchange at short range and 65% at long range, with parameters fitted to molecules."], "in_general": "CAM-B3LYP (Yanai et al., 2004) and LC-ωPBE (Vydrov and Scuseria, 2006) lack a crystal's screening. Spin–orbit coupling and zero-point motion are left out. Allowing for those, in our tests CAM-B3LYP's gaps were 1 to 3 eV too wide in semiconductors and main-group oxides, and LC-ωPBE's 4 to 5, reaching 5 and 7 with partly filled d shells. CAM-B3LYP was within about 1 eV in alkali halides and alkaline-earth fluorides. The DFT code gives the levels and the moments. Our own scripts find the band edges, taking levels between the k-mesh's points from a like hybrid of shorter range."}, "notes": ["The DFT code calculated the crystal as relaxed in r²SCAN, with no atom moved, in CAM-B3LYP, which has 19% exact exchange at short range and 65% at long range, with parameters fitted to molecules."], "structure": {"cell": {"a": 7.511, "c": 9.263}, "sites": [["Hg", "6c", 0.4967, 0.5033, 0], ["As", "2a", 0, 0, 0.0166], ["S", "2b", "1/3", "2/3", 0.1349], ["S", "6c", 0.1487, 0.8513, 0.3853], ["Cl", "2b", "1/3", "2/3", 0.7115]], "relaxed_in": "r²SCAN", "starting_structure": "a measured one from the Crystallography Open Database"}, "values": {"band_gap_by_CAM-B3LYP_in_eV": 4.99}, "notes_on_the_results": {"notes": ["Band gap (CAM-B3LYP): 4.99 eV, indirect, from K to a point near k = (0, 0, 0.2). The least direct gap is 5.41 eV, at a point near k = (0.03, 0.03, 0). r²SCAN's own gap is 1.75 eV, and its least direct gap is 2.13 eV. Here k is in the reciprocal axes of the conventional cell."]}, "run_times": {"this_calculation": ["CAM-B3LYP single point (18 atoms, 3×3×3 k-mesh): 67 s on 16 vCPUs (AMD EPYC).", "The DFT code, double-range-separated hybrid single point with band energies (18 atoms, 3×3×3 k-mesh, bands at 5 k-points): 96 s on 16 vCPUs (AMD EPYC).", "Together these used 43 vCPU-minutes."]}}